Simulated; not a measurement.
{"formula": "CaPd2F6", "space_group": "C2/c", "property": "relaxed structure and formation energy", "method": {"name": "r²SCAN", "program": "dft", "known_error": "On oxides and halides in our tests, it missed measured formation enthalpies by 0.07 eV per atom and volumes by 1% on average. Its competing phases and elements may have used any of our builds. Put on one zero, their energies agreed within 0.13 meV per atom in nine of ten, but about one magnetic run in fifty ended in another state."}, "notes": ["The hull is built from a list of measured and predicted phases of these elements, in the same method. Most of those were relaxed by a learned potential and then loosely by DFT, which in a few left the potential's cell as it was.", "In our tests the cohesive energies of 22 transition metals missed by 0.4 eV per atom on average, and a compound carries its elements' errors in proportion.", "A label such as F1 counts that element's sites, in the structure's order.", "The formation energy is relative to fcc Ca, fcc Pd (ferromagnetic in r²SCAN, unlike the real metal; the moments lower that metal by about 10 meV per Pd atom) and F₂ molecules.", "Our list of phases has no other structure of this formula, so none was compared."], "caution": "Some of these results are doubtful; see the notes after them.", "values": {"formation_energy_eV_per_atom": -2.249, "energy_above_hull_meV_per_atom": 107, "cohesive_energy_eV_per_atom": 3.98, "band_gap_eV": 1.0, "gap_is_direct": true, "least_direct_gap_eV": 1.0, "density_g_per_cm3": 4.44, "volume_Å3_per_atom": 15.23, "magnetic_order": "none", "dimensions_of_bonding": 3, "is_polar": false, "nearest_neighbours_Å": {"Pd–F": 1.95, "Ca–F": 2.22}, "neighbours": {"Ca": "6 F (2 at 2.22, 2 at 2.38 and 2 at 2.42 Å) [2 more F at 3.04 Å]", "Pd": "5 F (4 at 1.95 to 2.00 and 1 at 2.73 Å) [PdF₄ square; 1 more F at 3.06 Å]", "F1": "1 Pd at 1.95 Å and 1 Ca at 2.22 Å", "F2": "1 Pd at 2.00 Å and 2 Ca at 2.38 and 2.42 Å", "F3": "3 Pd (1 at 1.98, 1 at 1.99 and 1 at 2.73 Å, the nearest two 121° apart)"}, "shortest_distances_of_other_pairs_Å": {"Pd–Pd": 3.28, "Ca–Pd": 3.64}, "lowest_mixture_of_other_formulas": [{"formula": "PdF2", "space_group": "Pa-3", "share_of_atoms": 0.667, "formation_energy_eV_per_atom": -1.412, "structure_is_from": "the Materials Project"}, {"formula": "CaF2", "space_group": "Fm-3m", "share_of_atoms": 0.333, "formation_energy_eV_per_atom": -4.245, "structure_is_from": "the Materials Project"}], "energy_above_that_mixture_meV_per_atom": 107}, "structure": {"cell": {"a": 12.084, "b": 6.606, "c": 6.889, "beta": 94.35}, "sites": [["Ca", "4e", 0, 0.159, 0.25], ["Pd", "8f", 0.2434, 0.4974, 0.4795], ["F", "8f", 0.0919, 0.4044, 0.4127], ["F", "8f", 0.097, 0.0721, 0.967], ["F", "8f", 0.2476, 0.3513, 0.7327]], "relaxed_in": "r²SCAN", "before_relaxation": {"source": "a calculated one from the Alexandria database", "space_group": "C2/c", "cell": {"a": 12.396, "b": 6.764, "c": 7.006, "beta": 95.54}, "sites": [["Ca", "4e", 0, 0.1596, 0.25], ["Pd", "8f", 0.2425, 0.4966, 0.4692], ["F", "8f", 0.0907, 0.4096, 0.4018], ["F", "8f", 0.0975, 0.063, 0.9763], ["F", "8f", 0.2459, 0.3534, 0.7231]]}}, "notes_on_the_results": {"notes": ["DFT reaches this structure both by itself and after a learned potential has taken the relaxation's first steps. No distortion of lower symmetry was looked for, except any that an order of spins or orbitals brings, so the crystal may be unstable against one.", "Through its 6 F, Ca shares edges with 2 Ca, and corners with 6 Pd. Through its 5 F, Pd shares an edge with 1 Pd, and corners with 3 Ca and 4 Pd (Pd–F–Pd 121 to 153°).", "The PdF₂ in the mixture lies 2 meV per atom below its usual form, which is in space group P4_2/mnm (COD 2310524).", "No moments survive from a start with parallel spins.", "The band gap is direct, at Γ. The valence bands are as high at the zone-boundary point k = (1, 0, 0), to within 0.01 eV. Here k is in the reciprocal axes of the conventional cell.", "In our tests on compounds of Rh, Ir, Pd, Pt or Au with oxygen or a halogen, so narrow a gap in r²SCAN was typically 45 to 65% narrower than HSE06's, which may itself be too wide."]}, "run_times": {"relaxation_and_ground_state": ["The learned potential PET-MAD, first guess at the structure, which DFT may not use (18 atoms): 12 s on 4 vCPUs (Intel Xeon).", "r²SCAN single point, 2 runs (18 atoms, 36 k-points, spin-polarised): 21 to 25 s each on 4 vCPUs (AMD EPYC).", "r²SCAN single point, 3 runs (18 atoms): from 10 s (144 k-points) to 21 s (6×6×6 k-mesh) on 16 vCPUs (AMD EPYC), summing to 48 s.", "r²SCAN relaxation, 3 runs (18 atoms): from 7 s (72 k-points, 2 steps) to 13 s (36 k-points, 7 steps) on 16 vCPUs (AMD EPYC), summing to 29 s.", "r²SCAN single point with band energies, 2 runs (18 atoms, 90 k-points): 11 s (bands at 18 k-points) and 22 s (bands at 149 k-points) on 16 vCPUs (AMD EPYC).", "Together these used 33 vCPU-minutes."]}}